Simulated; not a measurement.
{"material": "amorphous Al₂O₃", "defect": "Si in place of Al", "method": "These results are calculated by density functional theory, in the hybrid HSE06 unless a key names another functional. The film is modelled by 6 periodic cells, with no surface, which were chosen from 8 for a low energy and a wide gap. First the learned potential PET-MAD-S 1.6 quenched them from the melt at about 60 K/ps, with springs to keep hot anions from pairing. r²SCAN then aged each by keeping whichever of over 100 local disturbances lowered it, and r²SCAN+rVV10 relaxed it to zero stress. Plain r²SCAN then relaxed its atoms once more. Each site is a random Al atom of a cell. The film only relaxes about the defect, and isn't melted or annealed with it, so an impurity that was there during growth may be bonded otherwise. Our plane-wave PAW DFT code relaxed each charge at fixed volume and spin, first in r²SCAN (500 eV) from distorted starts and from the neighbouring charges' structures, and then in HSE06 (450 eV) from the best of those, at the k-point (¼, ¼, ¼), with Γ too for the band edges. Spin–orbit coupling and zero-point motion are left out. Charged cells have Kumagai and Oba's correction, and vertical levels that of Gake et al., both in our own code, with the film's dielectric constants from perturbation theory in r²SCAN, at Γ in one to three of its cells.", "known_error": "In our tests, mostly on vacancies, H and main-group guests in oxides and nitrides, a site's thermodynamic level in HSE06 moved by 0.05 eV in VASP at the same structures (root mean square), by 0.2 in a cell four times as large, and by 0.2 with 60% more starts, which moved a mean of six sites by 0.1. Most hardly moved, and a few by 1 eV or more. Those starts moved HSE06's vertical levels by 0.4 eV, and formation energies in both HSE06 and r²SCAN by 0.2, apart from two sites in Si₃N₄. Where we compared them, HSE06's gaps of such cells lay from about 1.5 eV under measured ones (SiO₂ and AlN) to about 1 over (Nb₂O₅), so whether a level near an edge is in a real film's gap isn't settled.", "check_against_measurements": "In HSE06, eleven vertical levels in amorphous oxides were 0.9 eV from measured absorption, photoemission and detrapping energies (root mean square), which misses our bar of 0.6, though an absorption also has the attraction that these leave out. The error in a change was 1.2 eV, against 2.1 for predicting none. HSE06's thermodynamic levels in two silicate glasses failed against redox potentials in melts: under 80% of pairs were in order, and changes were worse than predicting none. A melt compensates each charge and these cells don't, and the errors follow the defect's charge, by about 1 eV for each unit.", "definitions": "A level is the Fermi level at which two relaxed charges are equal in energy, whatever barrier lies between them. A vertical level keeps the atoms of its first charge, and has no attraction between electron and hole. Each method's edges are its own highest filled and lowest empty levels of the same cell with nothing added. They can be tail states, and they and the film's own traps can lie on the miscoordinated atoms that a fast quench leaves. U is the level at which a charge gains an electron less that at which it loses one. It is given only at sites where every carrier is on or beside the defect, and the spin on the Si changes in both steps with no bond between anions made or broken, so its mean needn't be the difference of the mean levels. A carrier counts as spread if under about half of it lies in a sphere of 15 atoms' volume. So small a cell can't hold a shallow, hydrogen-like state. A state with no unpaired electron is spin-restricted. Each method has its own state of each charge, which is the lowest that it found, except that one with a spread carrier has to be 0.7 eV lower to count, and one with a carrier trapped elsewhere 0.5 eV. Charges that weren't tried can be lower, as the film itself can trap further carriers. A bond is any contact within 0.45 Å of the covalent radii's sum that no third atom bridges at over 80°. Formation energies have the Fermi level at the method's own valence edge, and exchange atoms with Si and fcc Al. They leave out what the glass itself gained, where undoing the defect shows a gain. If the Si held all the change, its formal valence would be the charge plus 3. An atom's spin or share is that in its Voronoi cell.", "charges_tried": ["+1", "0", "−1"], "site": "6 of 6", "place_angstrom": [10.03, 5.36, 7.37], "bonds_of_the_Al_that_was_there_in_r2scan": "O at 1.77, O at 1.81, O at 1.83, O at 1.92, O at 1.98 Å", "the_host_cells_atoms_by_number_of_bonds_in_r2scan": {"Al": {"4": 23, "5": 18, "6": 3}, "O": {"2": 2, "3": 60, "4": 4}}, "structure_before_relaxing_made_from_the_r2scan_host": {"lattice_angstrom": [[10.379, -0.126, -0.168], [-0.122, 10.994, 0.298], [-0.164, 0.294, 10.325]], "positions_angstrom": {"Al1": [9.37, 5.5, 9.98], "Al2": [4.65, 4.14, 8.92], "Al3": [6.24, 9.67, 0.53], "Al4": [5.31, 1.0, 8.33], "Al5": [2.15, 4.43, 6.67], "Al6": [9.16, 10.41, 7.39], "Al7": [10.15, 7.38, 1.06], "Al8": [6.72, 7.25, 6.27], "Al9": [5.57, 5.66, 3.26], "Al10": [0.75, 8.6, 6.04], "Al11": [1.83, 10.7, 7.97], "Al12": [3.55, 9.36, 9.43], "Al13": [1.16, 7.33, 8.89], "Al14": [2.05, 1.73, 5.33], "Al15": [7.47, 1.43, 6.8], "Al16": [10.28, 11.08, 3.56], "Al17": [8.65, 8.2, 3.78], "Al18": [3.04, 5.98, 4.01], "Al19": [3.95, 3.55, 1.84], "Al20": [4.0, 6.62, 7.93], "Al21": [2.92, 0.42, 2.65], "Al22": [7.67, 2.97, 0.29], "Al23": [0.22, 1.63, 0.87], "Al24": [8.01, 4.48, 5.14], "Al25": [8.55, 0.62, 9.44], "Al26": [1.61, 8.7, 3.57], "Al27": [1.1, 4.72, 2.21], "Al28": [7.91, 8.29, 9.04], "Al29": [9.87, 2.8, 3.22], "Al30": [7.86, 5.78, 2.03], "Al31": [0.35, 6.05, 4.68], "Al32": [4.38, 8.55, 2.34], "Al33": [7.7, 0.39, 2.15], "Al34": [0.78, 10.07, 10.88], "Al35": [4.69, 3.72, 5.64], "Al36": [6.99, 10.04, 4.84], "Al37": [2.98, 2.4, 10.17], "Al38": [3.97, 9.02, 6.15], "Al39": [5.11, 0.81, 4.88], "Al40": [5.52, 6.89, 0.17], "Al41": [7.06, 4.31, 7.69], "Al42": [6.58, 2.65, 3.2], "Al43": [0.52, 2.28, 8.1], "O44": [4.55, 5.19, 4.71], "O45": [7.18, 8.22, 4.81], "O46": [6.41, 8.48, 9.95], "O47": [0.77, 9.97, 4.61], "O48": [6.97, 5.53, 6.29], "O49": [1.69, 1.3, 7.05], "O50": [0.57, 3.09, 1.83], "O51": [8.92, 2.34, 10.09], "O52": [8.6, 4.95, 8.4], "O53": [5.81, 9.51, 2.21], "O54": [10.44, 4.52, 3.46], "O55": [5.61, 1.06, 6.58], "O56": [8.2, 3.13, 3.87], "O57": [7.76, 3.13, 6.46], "O58": [5.17, 9.98, 5.28], "O59": [2.89, 7.78, 8.69], "O60": [2.81, 4.63, 2.67], "O61": [3.76, 3.77, 0.11], "O62": [8.71, 7.18, 10.12], "O63": [7.9, 10.87, 6.22], "O64": [0.64, 3.85, 7.33], "O65": [8.39, 4.48, 0.94], "O66": [7.63, 10.67, 0.83], "O67": [3.2, 5.08, 7.87], "O68": [5.5, 3.97, 2.48], "O69": [1.29, 2.3, 9.73], "O70": [0.74, 8.18, -0.24], "O71": [4.92, 7.58, 6.72], "O72": [1.93, 5.6, 5.42], "O73": [5.42, 2.56, 4.56], "O74": [4.33, 7.06, 3.25], "O75": [9.32, 1.2, 2.35], "O76": [6.41, 3.8, 9.38], "O77": [3.05, 9.62, 2.83], "O78": [6.94, 1.99, 1.59], "O79": [3.31, 0.85, 4.36], "O80": [7.06, 1.18, 8.53], "O81": [4.19, 8.06, 0.6], "O82": [9.46, 1.14, 7.66], "O83": [2.98, 3.16, 5.77], "O84": [8.5, 10.0, 3.59], "O85": [2.47, 8.45, 5.41], "O86": [6.21, 6.28, 1.62], "O87": [0.34, 5.85, 1.19], "O88": [2.14, 10.47, 9.74], "O89": [10.05, 7.63, 4.68], "O90": [1.61, 6.89, 3.4], "O91": [10.93, 8.78, 1.91], "O92": [3.58, 1.74, 1.61], "O93": [5.32, 3.91, 7.24], "O94": [10.02, 11.2, 10.48], "O95": [4.12, 2.17, 8.88], "O96": [3.39, 10.0, 7.56], "O97": [0.5, 5.73, 9.14], "O98": [4.87, 10.58, 9.69], "O99": [1.16, 11.48, 2.37], "O100": [6.63, 0.63, 3.67], "O101": [5.1, 6.08, 9.18], "O102": [7.79, 7.94, 7.4], "O103": [0.53, 7.24, 7.24], "O104": [0.4, 9.88, 7.29], "O105": [7.31, 5.49, 3.72], "O106": [0.53, 1.77, 4.43], "O107": [8.49, 9.93, 8.92], "O108": [8.81, 7.24, 2.33], "O109": [9.52, 5.26, 5.68], "Si110": [10.03, 5.36, 7.37]}}, "gap_in_hse06_ev": 5.28, "gap_in_r2scan_ev": 4.16, "levels": [{"charges": "+1/0", "above_valence_edge_in_hse06_ev": 5.57, "below_conduction_edge_in_hse06_ev": -0.29, "above_valence_edge_in_r2scan_ev": 4.64, "notes_on_hse06": ["Here it lies above the conduction edge, so charge 0 is at best metastable."]}, {"charges": "0/−1", "above_valence_edge_in_hse06_ev": 4.84, "below_conduction_edge_in_hse06_ev": 0.44, "above_valence_edge_in_r2scan_ev": 3.99}, {"charges": "+1/−1", "above_valence_edge_in_hse06_ev": 5.2, "below_conduction_edge_in_hse06_ev": 0.07, "above_valence_edge_in_r2scan_ev": 4.32}], "vertical_levels": [{"from_charge": "0", "to_charge": "+1", "above_valence_edge_in_hse06_ev": 3.01, "below_conduction_edge_in_hse06_ev": 2.27}, {"from_charge": "−1", "to_charge": "0", "above_valence_edge_in_hse06_ev": 2.38, "below_conduction_edge_in_hse06_ev": 2.9}], "u_by_charge_in_hse06_ev": {"0": -0.73}, "states_in_hse06": [{"charge": "+1", "unpaired_electrons": 0, "lowest_of_the_charges_tried_at_fermi_levels": "below 5.20 eV", "formation_energy_in_r2scan_ev": -0.77, "correction_included_in_hse06_ev": 0.27, "bonds_of_the_added_Si": "O at 1.68, O at 1.69, O at 1.74, O at 1.80, O at 1.82 Å", "unpaired_electrons_tried_in_either_method": [0], "starts": {"HSE06": 1, "r²SCAN": 9}, "largest_force_ev_per_angstrom": 0.028, "relaxed_positions_of_atoms_that_moved_over_0.15_angstrom": {"O52": [8.7, 4.98, 8.29], "O103": [0.47, 7.08, 7.25]}}, {"charge": "0", "unpaired_electrons": 1, "carriers": "on or beside the defect", "formation_energy_in_r2scan_ev": 3.87, "bonds_of_the_added_Si": "O at 1.70, O at 1.71, O at 1.73, O at 1.73 Å", "atoms_with_most_spin": [{"atom": "Si110", "spin": 0.35}, {"atom": "Al5", "spin": 0.18, "from_the_added_atom_angstrom": 2.5, "bonds": "O at 1.74, O at 1.74, O at 1.81, O at 1.86 Å"}], "other_minima": [{"uncorrected_energy_over_this_in_hse06_ev": -0.33, "unpaired_electrons": 1, "carriers": "some trapped elsewhere in the film"}], "unpaired_electrons_tried_in_either_method": [1], "starts": {"HSE06": 2, "r²SCAN": 15}, "largest_force_ev_per_angstrom": 0.028, "relaxed_positions_of_atoms_that_moved_over_0.15_angstrom": {"Al5": [2.04, 4.54, 6.73], "Al43": [0.55, 2.1, 8.22], "O52": [8.73, 4.81, 8.31], "O64": [0.56, 3.63, 7.42], "O103": [0.66, 7.48, 7.18], "O104": [0.37, 10.0, 7.15], "O109": [9.54, 5.17, 5.8], "Si110": [10.15, 5.04, 7.39]}}, {"charge": "−1", "unpaired_electrons": 0, "carriers": "on or beside the defect", "lowest_of_the_charges_tried_at_fermi_levels": "above 5.20 eV", "formation_energy_in_r2scan_ev": 7.87, "correction_included_in_hse06_ev": 0.19, "bonds_of_the_added_Si": "O at 1.74, O at 1.78, O at 1.80 Å", "other_minima": [{"uncorrected_energy_over_this_in_hse06_ev": 0.8, "unpaired_electrons": 2, "carriers": "some trapped elsewhere in the film"}], "unpaired_electrons_tried_in_either_method": [0, 2], "starts": {"HSE06": 3, "r²SCAN": 23}, "largest_force_ev_per_angstrom": 0.035, "relaxed_positions_of_atoms_that_moved_over_0.15_angstrom": {"Al8": [6.53, 7.29, 6.25], "Al10": [0.81, 8.74, 5.88], "Al13": [1.18, 7.38, 8.74], "Al28": [7.92, 8.19, 8.85], "Al31": [0.37, 6.1, 4.82], "O46": [6.53, 8.44, 10.03], "O52": [8.45, 5.0, 8.41], "O64": [0.67, 3.61, 7.2], "O71": [4.68, 7.4, 6.53], "O85": [2.5, 8.55, 5.19], "O87": [0.39, 5.79, 1.05], "O91": [11.0, 8.72, 1.78], "O97": [0.22, 5.9, 8.82], "O102": [6.91, 8.37, 7.47], "O103": [0.86, 7.44, 7.05], "O104": [0.41, 9.98, 7.14], "O109": [9.51, 5.38, 5.9], "Si110": [9.37, 6.19, 7.43]}}]}